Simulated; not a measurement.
{"series": "Permittivity and gap: rutile TiO₂ with 1 Sc for Ti and 1 M for Ti in 8 formula units, in the lowest arrangement found, stress-free", "what_changes": "M", "about": "These values are gathered from the members' own records, and the series may have further members that aren't given here. A pair of members is compared in the methods that have both. The methods disagree on it if two put it in opposite orders, each by more than any stated margin, and it's otherwise too close to tell if one is within that margin. Signs are counted likewise. A percentage is null where the mean size is within the margin. Agreement between methods doesn't show that they're right.", "quantities": [{"quantity": "1000 over the mean static permittivity", "methods_and_checks": ["DFT in VASP at 0 K, in small ordered cells, from structures that the learned potential PET-MAD proposed. Each functional has its own relaxations. A ferroelectric cell's permittivity is that of one frozen domain. So a dopant or strain that makes it more polar can lower it here, and yet raise it at room temperature, by bringing the Curie point nearer. No such permittivity has a check against measurements. Of the checks against measurements that bear on such cells, r²SCAN+rVV10 passed 1 and missed 3, as the members' records say. It missed the check of changes with doping and alloying. A doped cell is one arrangement in one shape of cell, either of which can decide the sign of a change. Undoped rutile TiO₂ is much too soft here. Its permittivity in r²SCAN+rVV10 is about 270 along a and 440 along c, against a measured 90 and 167 at room temperature, and 115 and 251 at 4 K (Samara and Peercy). So it probably turns polar too readily with strain or dopants. In PBEsol even the stress-free crystal distorts, by its vibration at (½, ½, ¼), which the real one doesn't."]}, {"quantity": "the permittivity between fields of ±1 MV/cm along the most polarisable axis", "methods_and_checks": ["DFT in VASP at 0 K, in small ordered cells, from structures that the learned potential PET-MAD proposed. Each functional has its own relaxations. Of the checks against measurements that bear on such cells, r²SCAN+rVV10 passed none and missed 1, as the members' records say. A doped cell is one arrangement in one shape of cell, either of which can decide the sign of a change."], "agreement": {"margin": 5.3, "all methods": {"on_each_pair's_order": {"agree": 5, "disagree": 0, "too_close_to_tell": 1}}}}, {"quantity": "the gap, in eV", "methods_and_checks": ["DFT in VASP at 0 K, in small ordered cells, from structures that the learned potential PET-MAD proposed. Each functional has its own relaxations, but for the hybrids and any G₀W₀, which are on the r²SCAN+rVV10 structures. Of the checks against measurements that bear on such cells, HSE06 passed 1 and missed none, as the members' records say. A doped cell is one arrangement in one shape of cell, either of which can decide the sign of a change."], "agreement": {"margin": 0.02, "all methods": {"on_each_pair's_order": {"agree": 4, "disagree": 0, "too_close_to_tell": 2}}}}]}